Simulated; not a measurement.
{"formula": "PdSnSe3", "space_group": "C2/m", "property": "infrared spectrum", "method": {"name": "r²SCAN+rVV10, from the harmonic vibrations at Γ and the Born charges, with the response to a field in r²SCAN", "program": "dft", "known_error": "In our tests of r²SCAN on 200 measured infrared and Raman lines of 41 crystals, half of the frequencies were within 1.6% and nine in ten within 7%, soft ones worst, but no intensity was compared with a measurement."}, "notes": ["By symmetry, the optical modes are 10Ag + 5Bg, seen in Raman spectra alone; and 4Au + 8Bu, seen in infrared spectra alone.", "Only a few kinds of bond are examined in naming a mode's motion, so it may also stretch others.", "The lines are at their harmonic, transverse frequencies. Stability away from Γ wasn't calculated. Intensities are areas, averaged over directions and for a mole of the formula as it's written. A relative one has the largest as 100, and is null where symmetry forbids the line. Brackets give the direction of the field that is absorbed. Only the main shares of the kinetic energy are given.", "The values leave out spin–orbit coupling."], "caution": "The crystal's structure or ground state is in some doubt; see the notes after the results.", "values": {"infrared_active_lines": 12, "strongest_line_cm-1": 221, "its_intensity_km_per_mol": 237, "total_intensity_km_per_mol": 448, "highest_polar_longitudinal_frequency_cm-1": 261, "lines": [{"frequency_cm-1": 29, "symmetry": "Ag", "relative_intensity": null, "raman_active": true, "kinetic_energy": "Se 56%, Sn 43%"}, {"frequency_cm-1": 36, "symmetry": "Bg", "relative_intensity": null, "raman_active": true, "kinetic_energy": "Se 55%, Pd 39%"}, {"frequency_cm-1": 36, "symmetry": "Ag", "relative_intensity": null, "raman_active": true, "kinetic_energy": "Se 58%, Pd 33%"}, {"frequency_cm-1": 45, "symmetry": "Ag", "relative_intensity": null, "raman_active": true, "kinetic_energy": "Se 39%, Pd 37%, Sn 25%"}, {"frequency_cm-1": 48, "symmetry": "Bg", "relative_intensity": null, "raman_active": true, "kinetic_energy": "Sn 57%, Se 39%"}, {"frequency_cm-1": 53, "symmetry": "Au (∥ b)", "relative_intensity": 0, "raman_active": false, "kinetic_energy": "Se 43%, Sn 36%, Pd 20%"}, {"frequency_cm-1": 60, "symmetry": "Bu (⊥ b)", "relative_intensity": 1, "raman_active": false, "kinetic_energy": "Se 89%"}, {"frequency_cm-1": 80, "symmetry": "Bu (⊥ b)", "relative_intensity": 2, "raman_active": false, "kinetic_energy": "Se 58%, Sn 25%, Pd 17%"}, {"frequency_cm-1": 81, "symmetry": "Ag", "relative_intensity": null, "raman_active": true, "kinetic_energy": "Se 85%"}, {"frequency_cm-1": 93, "symmetry": "Ag", "relative_intensity": null, "raman_active": true, "kinetic_energy": "Se 39%, Pd 38%, Sn 23%"}, {"frequency_cm-1": 102, "symmetry": "Bu (⊥ b)", "relative_intensity": 6, "raman_active": false, "kinetic_energy": "Pd 57%, Sn 27%, Se 15%"}, {"frequency_cm-1": 165, "symmetry": "Au (∥ b)", "relative_intensity": 0, "raman_active": false, "kinetic_energy": "Se 100%", "motion": "stretches Pd–Se"}, {"frequency_cm-1": 166, "symmetry": "Bg", "relative_intensity": null, "raman_active": true, "kinetic_energy": "Se 99%", "motion": "stretches Pd–Se"}, {"frequency_cm-1": 171, "symmetry": "Bu (⊥ b)", "relative_intensity": 1, "raman_active": false, "kinetic_energy": "Se 90%"}, {"frequency_cm-1": 186, "symmetry": "Ag", "relative_intensity": null, "raman_active": true, "kinetic_energy": "Se 83%, Pd 17%"}, {"frequency_cm-1": 189, "symmetry": "Bu (⊥ b)", "relative_intensity": 0, "raman_active": false, "kinetic_energy": "Se 86%"}, {"frequency_cm-1": 209, "symmetry": "Ag", "relative_intensity": null, "raman_active": true, "kinetic_energy": "Se 96%"}, {"frequency_cm-1": 210, "symmetry": "Ag", "relative_intensity": null, "raman_active": true, "kinetic_energy": "Se 37%, Pd 33%, Sn 29%"}, {"frequency_cm-1": 221, "symmetry": "Au (∥ b)", "relative_intensity": 100, "raman_active": false, "kinetic_energy": "Se 59%, Sn 35%", "motion": "stretches Sn–Se"}, {"frequency_cm-1": 224, "symmetry": "Bg", "relative_intensity": null, "raman_active": true, "kinetic_energy": "Se 63%, Sn 36%", "motion": "stretches Sn–Se"}, {"frequency_cm-1": 231, "symmetry": "Bg", "relative_intensity": null, "raman_active": true, "kinetic_energy": "Pd 54%, Se 45%", "motion": "stretches Pd–Se"}, {"frequency_cm-1": 233, "symmetry": "Bu (⊥ b)", "relative_intensity": 0, "raman_active": false, "kinetic_energy": "Pd 51%, Se 48%", "motion": "stretches Pd–Se"}, {"frequency_cm-1": 233, "symmetry": "Au (∥ b)", "relative_intensity": 12, "raman_active": false, "kinetic_energy": "Pd 50%, Se 47%", "motion": "stretches Pd–Se"}, {"frequency_cm-1": 242, "symmetry": "Ag", "relative_intensity": null, "raman_active": true, "kinetic_energy": "Se 54%, Pd 27%, Sn 18%", "motion": "stretches Pd–Se and Sn–Se"}, {"frequency_cm-1": 251, "symmetry": "Bu (⊥ b)", "relative_intensity": 32, "raman_active": false, "kinetic_energy": "Se 55%, Sn 45%", "motion": "stretches Sn–Se"}, {"frequency_cm-1": 253, "symmetry": "Bu (⊥ b)", "relative_intensity": 33, "raman_active": false, "kinetic_energy": "Se 56%, Sn 43%", "motion": "stretches Sn–Se"}, {"frequency_cm-1": 264, "symmetry": "Ag", "relative_intensity": null, "raman_active": true, "kinetic_energy": "Se 53%, Sn 47%", "motion": "stretches Sn–Se"}]}, "structure": {"cell": {"a": 15.346, "b": 3.754, "c": 9.606, "beta": 107.01}, "sites": [["Pd", "4i", 0.1212, 0, 0.4732], ["Sn", "4i", 0.4132, 0, 0.1876], ["Se", "4i", 0.1328, 0, 0.9952], ["Se", "4i", 0.3135, 0, 0.3605], ["Se", "4i", 0.4131, 0, 0.701]], "relaxed_in": "r²SCAN+rVV10", "starting_structure": "a calculated one from the Alexandria database"}, "ground_state": {"method": "r²SCAN+rVV10", "program": "dft", "energy_above_hull_meV_per_atom": 46, "magnetic_order": "none"}, "notes_on_the_results": {"notes": ["The Born charges, as means over directions and each element's atoms, are 0.60 for Pd, 2.79 for Sn and −1.13 for Se. A line's dipole needn't follow from the mean Born charges, since their principal values run from −0.42 to 2.36 for Pd and from −2.71 to −0.12 for Se.", "The remaining notes are on the crystal's structure and ground state.", "At its size, the gap in r²SCAN+rVV10 is typically 20 to 40% too narrow, by our tests, and can be under half the real one."]}, "run_times": {"this_property": ["r²SCAN+rVV10 finite-difference Γ-point phonons with their ground state (10 atoms, 96 k-points): 1.9 min on 16 vCPUs (AMD EPYC).", "r²SCAN DFPT permittivity and Born charges with their ground state (10 atoms, 96 k-points, further k-points of its own for the field's response): 87 s on 16 vCPUs (AMD EPYC).", "Together these used 54 vCPU-minutes."]}}